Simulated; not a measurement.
{"formula": "Cs2RbMn2F7", "space_group": "I4/mmm", "property": "effective masses", "method": {"name": "r²SCAN+U without spin–orbit coupling or phonons, as the bare bands' conductivity masses, averaged over each edge's carriers at 300 K", "program": "The DFT code and BoltzTraP2 26.3.1"}, "notes": ["A carrier's mass is the harmonic mean over directions.", "The distance to the next band is the least at one k-point, among the states within 0.1 eV of the edge.", "The masses are averaged over magnetic domains.", "The moments are held in their order, which a real crystal may have lost at 300 K. Another order, even of nearly the same energy, can halve or double a heavy mass.", "Values are capped at 50 mₑ. A heavier mass is only rough, and the interpolation's noise can make it far too light.", "These masses can depend strongly on the U, and with the same U two codes differed by a quarter in one of our tests. Real carriers in such a crystal may hop as small polarons, which are left out.", "The remaining notes are on the crystal's structure and ground state.", "In our tests on five chlorides and bromides, the gap in r²SCAN with a U was up to 1.5 eV too narrow. We have tested no fluoride, whose gap may be several eV too narrow.", "r²SCAN+U can choose the wrong magnetic order, or give one to a crystal that really has none."], "caution": "Some of these results are doubtful; see the notes after them.", "structure": {"cell": {"a": 4.298, "c": 23.181}, "sites": [["Cs", "4e", 0, 0, 0.1849], ["Rb", "2a", 0, 0, 0], ["Mn", "4e", 0, 0, 0.4089], ["F", "2b", 0, 0, 0.5], ["F", "4e", 0, 0, 0.3181], ["F", "8g", 0, 0.5, 0.0899]], "relaxed_in": "r²SCAN+U (U = 1.7 eV on Mn)", "starting_structure": "a calculated one from the Alexandria database"}, "values": {"electron_mass_mₑ": 0.47, "electron_density_of_states_mass_mₑ": 0.46, "effective_density_of_conduction_states_at_300_K_per_cm3": 7.8e+18, "distance_to_the_next_conduction_band_of_its_spin_eV": 0.69, "hole_mass_mₑ": 39, "hole_masses_by_direction_mₑ": {"in the ab plane": 28, "along c": "over 50"}, "hole_density_of_states_mass_mₑ": 26, "effective_density_of_valence_states_at_300_K_per_cm3": 3.3e+21, "distance_to_the_next_valence_band_of_its_spin_eV": 0.0}, "ground_state": {"method": "r²SCAN+U", "program": "dft", "energy_above_hull_meV_per_atom": 1, "magnetic_order": "antiferromagnetic"}, "notes_on_the_results": {"notes": ["Holes: 28.5 mₑ in the ab plane and 170 along c, with a harmonic mean of 39.4. Their density-of-states mass, with all bands and valleys, is 25.9 mₑ. At the edge's own wavevector, the next band of its spin lies 0.06 eV lower. Among the states within 0.1 eV of the edge, that vertical distance falls to zero.", "The magnetic cell is twice as large as the crystal's primitive cell. That folds the bands, so the next band can be the same one, brought from another wavevector."], "on_the_method": {"known_error": "We have no test on magnets or on bands as narrow as its holes', whose masses depend strongly on the functional and the U, and whose real carriers often hop as small polarons."}}, "run_times": {"this_property": ["r²SCAN+U single point with band energies, 7 runs (24 atoms, 100 k-points, spin-polarised): from 21 s (bands at 5 k-points) to 86 s (bands at 320 k-points) on 16 vCPUs, summing to 5.5 min.", "BoltzTraP2, band interpolation and Boltzmann transport (24 atoms, 10 bands, 271 irreducible k-points): 10 s on 4 vCPUs (Intel Xeon).", "Together these used 88 vCPU-minutes."]}}